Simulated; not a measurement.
{"formula": "ScNi", "space_group": "Pm-3m", "property": "relaxed structure and ground state", "method": {"name": "revPBE+D3", "program": "dft", "in_general": "The crystal is relaxed with density functional theory in a plane-wave PAW code, using revPBE+D3, with spin. That is revPBE, a GGA functional, with the D3(BJ) correction for dispersion forces. DFT starts from a learned potential's guess (PET-MAD or PET-OMat) where that lies near the starting structure, and from the starting structure too where the guess goes far. A few collinear magnetic orders are tried wherever a moment survives, and the relaxation keeps the starting symmetry unless such an order lowers it. All this is at 0 K, for perfectly ordered crystals, without zero-point energy, spin–orbit coupling or a Hubbard U."}, "structure": {"cell": {"a": 3.108}, "sites": [["Sc", "1a", 0, 0, 0], ["Ni", "1b", 0.5, 0.5, 0.5]], "relaxed_in": "revPBE+D3", "starting_structure": "a measured one from the Crystallography Open Database", "before_relaxation": {"space_group": "Pm-3m", "cell": {"a": 3.171}, "sites": [["Sc", "1a", 0, 0, 0], ["Ni", "1b", 0.5, 0.5, 0.5]]}}, "values": {"volume_Å3_per_atom": 15.01, "density_g_per_cm3": 5.73, "formation_energy_eV_per_atom": -0.539, "band_gap_eV": 0.0, "magnetic_order": "none"}, "measured": ["Measured at an unlisted temperature: a = 3.171 Å (Transactions of the Metallurgical Society of AIME 224, 1082, 1962; COD 1523178). The relaxed volume is 5.8% smaller."], "notes_on_the_results": {"notes": ["Relaxed ScNi: space group Pm-3m, 2 atoms in the primitive cell, 15.01 Å³ per atom, 5.73 g/cm³", "Neighbours: Sc has 8 Ni at 2.69 Å and 6 Sc at 3.11 Å. Ni has 8 Sc at 2.69 Å and 6 Ni at 3.11 Å.", "Formation energy: −0.539 eV per atom, from hcp Sc (space group P6_3/mmc) and ferromagnetic fcc Ni (space group Fm-3m).", "Magnetism: no moments. No lower state came from starting with parallel or opposed spins. The first, coarse run had moments, which died in the relaxation.", "Band gap (revPBE+D3): none, so it is a metal. The density of states at the Fermi level, averaged over about 0.1 eV, is 0.66 per eV per atom."]}, "run_times": {"this_calculation": ["revPBE+D3 single point, 8 runs: from 2 s (2 atoms, 7×7×7 k-mesh, spin-polarised) to 13 s (4 atoms, 1,024 k-points, spin-polarised, light settings) on 4 vCPUs (Intel Xeon), summing to 44 s.", "revPBE+D3 relaxation, 3 runs (2 atoms): from 9 s (6,750 k-points, 4 steps) to 26 s (2,916 k-points, spin-polarised, 5 steps) on 4 vCPUs (Intel Xeon), summing to 50 s.", "revPBE+D3 single point with band energies (2 atoms, 1,458 k-points, bands at 231 k-points): 2 s on 4 vCPUs (Intel Xeon).", "s-dftd3, D3 dispersion energies at several volumes (2 atoms): 1 s on 4 vCPUs (AMD EPYC).", "Together these used 6.5 vCPU-minutes."]}}